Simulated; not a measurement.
{"material": "amorphous Ga₆₁In₁₅Zn₁₃Si₁₁ oxide", "family": "amorphous oxide semiconductors", "design": {"base": "Ga", "second": "In", "second_percent": 15, "third": "Zn", "third_percent": 13, "fourth": "Si", "fourth_percent": 11}, "nominal_atomic_percent": {"Ga": 24.5, "In": 6.02, "O": 59.84, "Si": 4.42, "Zn": 5.22}, "method": "One cell of this glass, which learned potentials quenched from the melt and DFT then relaxed. One cell's values scatter about the glass's. Springs kept the hot anions from pairing. So fast a quench leaves more disorder than a real glass has, and the composition may really crystallise or unmix. VASP then calculated the cells in r²SCAN+rVV10 at one k-point, without spin. A learned potential proposes how the ions follow a strain or a field, and directions in which it slides are pinned. That can leave one cell's modulus a fifth too high. The moduli are Voigt's averages, an upper bound. Neighbours are counted within 1.32 times the cation's usual distance to its three nearest anions, and their means are over the cations. The mean bond length averages each kind of bond's median. The formation energy is from the elements' crystals and molecules, with no correction. The electrons' responses are plain r²SCAN's. The spectrum is of independent electrons on a finer mesh, with the empty bands raised by HSE06's shift. Tauc's line is fitted where α is 30,000 to 200,000 per cm, and no gap is given where it ends well below the cells' lowest transitions. The index is at 633 nm, from ε∞ in a finite field, with that spectrum's dispersion.", "check_against_measurements": {"summary": "Against measurements on dense films and bulk glasses of oxides and oxynitrides, this method's mean error, and its root-mean-square error in a change, were: density 1% low and 5% (45 cases); Young's modulus 18% low and 21% (29 cases); index 1% high and 3% (34 cases); dielectric constant κ 3% low and 37% (76 cases); Tauc gap 13% low and 23% (31 cases, and 1 with no value). Over amorphous materials of all sorts, they were 1% high and 2% for 50 bond lengths, and 1% high and 13% for 53 coordination numbers. No formation energy or thermal conductivity was compared.", "properties": {"density": {"bar": "met", "least_change_taken_as_resolved": "12%"}, "Young's modulus": {"bar": "missed, with an error in a change of 21% (23% among films), against a bar of 11% and 64% for predicting no change", "least_change_taken_as_resolved": "26%"}, "refractive index": {"bar": "missed, with an error in a change of 4.1% among films, against a bar of 3.5% and 19% for predicting no change", "least_change_taken_as_resolved": "7%"}, "dielectric constant κ": {"bar": "missed, with an error in a change of 37% (45% among films), against a bar of 15% and 90% for predicting no change", "least_change_taken_as_resolved": "57%"}, "mean bond length": {"bar": "missed, with an error in a change of 2.7% among films, against a bar of 2% and 22% for predicting no change", "least_change_taken_as_resolved": "4%"}, "mean coordination number": {"bar": "missed, with an error in a change of 13% (15% among films), against a bar of 10% and 69% for predicting no change", "least_change_taken_as_resolved": "17%"}}}, "atoms_in_the_cell": {"Ga": 24, "In": 6, "O": 60, "Si": 5, "Zn": 5}, "density_g_per_cm3": 5.081, "youngs_modulus_gpa": 96.986, "mean_coordination": 4.6, "mean_bond_length_angstrom": 1.915, "formation_energy_ev_per_atom": -2.059, "bulk_modulus_gpa": 88.588, "shear_modulus_gpa": 36.806, "failures": [], "structure_from_the_learned_potential": {"cubic_cell_side_angstrom": 10.771, "positions_angstrom": {"Ga": [[0.566, 0.443, 5.093], [9.345, 1.61, 7.016], [7.781, 5.871, 9.99], [10.301, 1.46, 0.152], [9.742, 6.704, 1.72], [0.588, 2.886, 2.93], [8.383, 9.329, 9.069], [6.315, 9.453, 6.733], [2.274, 7.826, 1.721], [3.588, 9.617, 3.831], [5.446, 8.254, 0.352], [9.4, 5.21, 4.404], [1.374, 1.906, 8.278], [0.327, 7.566, 10.234], [4.932, 6.766, 2.998], [1.324, 3.454, 5.827], [3.019, 8.957, 6.748], [8.762, 8.247, 6.137], [0.18, 10.066, 8.144], [7.228, 4.452, 7.183], [8.515, 1.498, 3.723], [7.243, 0.022, 1.069], [4.295, 3.696, 4.695], [6.576, 5.826, 4.824]], "In": [[2.612, 3.324, 0.619], [3.913, 3.635, 7.981], [0.687, 8.103, 4.942], [7.129, 1.186, 9.07], [5.19, 6.847, 8.27], [10.432, 4.5, 8.817]], "O": [[4.304, 2.407, 3.428], [2.248, 3.253, 9.358], [1.859, 7.216, 3.511], [0.004, 9.924, 3.857], [10.136, 8.889, 9.372], [0.892, 6.356, 8.972], [10.575, 10.464, 1.201], [1.709, 4.202, 2.229], [1.93, 8.568, 10.648], [6.326, 6.05, 6.645], [4.47, 4.182, 0.464], [8.896, 0.175, 8.124], [9.622, 6.939, 5.1], [9.295, 6.605, 10.686], [7.019, 9.993, 10.064], [5.074, 10.71, 3.906], [2.233, 9.589, 8.301], [4.12, 7.225, 1.415], [3.178, 0.131, 10.5], [8.419, 10.673, 2.711], [6.784, 1.837, 4.239], [1.149, 1.89, 1.297], [1.968, 7.403, 6.599], [6.053, 0.354, 7.338], [3.364, 5.76, 8.046], [5.09, 5.154, 3.906], [7.409, 9.192, 5.266], [4.346, 8.603, 9.661], [4.758, 8.497, 6.977], [7.728, 2.601, 7.396], [6.108, 1.299, 1.761], [9.46, 1.171, 5.241], [0.175, 4.26, 4.466], [5.577, 2.342, 9.7], [7.176, 4.342, 0.177], [0.952, 4.961, 7.017], [2.341, 9.787, 5.25], [7.635, 8.366, 7.688], [10.604, 2.854, 7.506], [10.133, 3.4, 10.556], [2.552, 2.441, 6.93], [6.801, 6.929, 3.374], [4.582, 8.138, 4.157], [10.385, 8.991, 6.576], [8.478, 5.222, 8.394], [0.738, 6.869, 1.143], [6.313, 9.206, 1.631], [6.392, 7.063, 10.01], [5.258, 3.412, 6.294], [0.519, 0.761, 9.465], [9.524, 2.521, 2.602], [2.745, 4.47, 5.144], [1.288, 1.973, 4.421], [7.905, 4.573, 5.272], [2.578, 9.569, 2.337], [9.145, 5.24, 2.555], [9.371, 8.316, 2.405], [5.69, 4.668, 8.83], [0.644, 0.583, 6.914], [8.405, 1.279, 0.122]], "Si": [[2.98, 9.502, 9.791], [1.841, 6.147, 7.625], [5.726, 3.832, 10.314], [9.844, 9.832, 2.49], [5.508, 1.364, 3.24]], "Zn": [[8.797, 3.725, 1.205], [1.851, 0.096, 1.145], [6.305, 1.785, 6.136], [1.876, 5.366, 3.7], [6.534, 8.921, 3.56]]}}, "structure_relaxed_by_dft": {"cubic_cell_side_angstrom": 10.739, "positions_angstrom": {"Ga": [[0.611, 0.411, 5.074], [9.344, 1.582, 6.997], [7.764, 5.839, 9.927], [10.268, 1.458, 0.174], [9.702, 6.66, 1.726], [0.607, 2.881, 2.931], [8.319, 9.278, 9.059], [6.287, 9.442, 6.69], [2.273, 7.806, 1.722], [3.593, 9.605, 3.825], [5.431, 8.239, 0.335], [9.371, 5.162, 4.393], [1.386, 1.878, 8.269], [0.319, 7.528, 10.221], [4.925, 6.749, 2.98], [1.325, 3.421, 5.836], [2.999, 8.952, 6.728], [8.721, 8.196, 6.131], [0.155, 10.016, 8.147], [7.204, 4.426, 7.147], [8.492, 1.501, 3.714], [7.195, 0.035, 1.065], [4.286, 3.692, 4.696], [6.573, 5.797, 4.789]], "In": [[2.591, 3.358, 0.619], [3.929, 3.593, 7.985], [0.672, 8.062, 4.94], [7.096, 1.201, 9.032], [5.192, 6.84, 8.217], [10.43, 4.489, 8.802]], "O": [[4.254, 2.414, 3.41], [2.225, 3.269, 9.332], [1.876, 7.213, 3.523], [10.717, 9.863, 3.846], [10.07, 8.849, 9.387], [0.928, 6.345, 8.953], [10.531, 10.461, 1.208], [1.704, 4.229, 2.229], [1.903, 8.573, 10.636], [6.329, 6.053, 6.605], [4.45, 4.208, 0.454], [8.857, 0.148, 8.112], [9.582, 6.901, 5.072], [9.296, 6.528, 10.643], [6.947, 9.973, 10.033], [5.07, 10.706, 3.934], [2.195, 9.556, 8.282], [4.103, 7.206, 1.397], [3.192, 0.149, 10.448], [8.365, 10.642, 2.704], [6.755, 1.879, 4.199], [1.173, 1.898, 1.301], [1.98, 7.381, 6.568], [6.006, 0.368, 7.318], [3.384, 5.725, 8.009], [5.081, 5.129, 3.872], [7.414, 9.194, 5.241], [4.308, 8.551, 9.614], [4.736, 8.487, 6.936], [7.719, 2.577, 7.38], [6.035, 1.307, 1.73], [9.446, 1.16, 5.216], [0.187, 4.23, 4.458], [5.507, 2.359, 9.622], [7.16, 4.311, 0.175], [0.951, 4.953, 6.994], [2.313, 9.794, 5.231], [7.573, 8.324, 7.665], [10.594, 2.847, 7.486], [10.108, 3.383, 10.527], [2.58, 2.393, 6.922], [6.806, 6.908, 3.341], [4.587, 8.121, 4.155], [10.35, 8.926, 6.588], [8.481, 5.198, 8.338], [0.738, 6.839, 1.17], [6.27, 9.191, 1.638], [6.4, 7.062, 9.971], [5.27, 3.418, 6.294], [0.512, 0.743, 9.456], [9.516, 2.492, 2.572], [2.744, 4.467, 5.171], [1.317, 1.957, 4.415], [7.877, 4.513, 5.251], [2.584, 9.56, 2.329], [9.093, 5.193, 2.55], [9.291, 8.297, 2.338], [5.718, 4.684, 8.801], [0.614, 0.571, 6.903], [8.354, 1.296, 0.118]], "Si": [[2.962, 9.48, 9.759], [1.861, 6.127, 7.6], [5.705, 3.837, 10.278], [9.79, 9.801, 2.479], [5.469, 1.382, 3.223]], "Zn": [[8.755, 3.69, 1.197], [1.86, 0.109, 1.137], [6.297, 1.775, 6.096], [1.879, 5.362, 3.724], [6.553, 8.892, 3.545]]}}, "run_times": ["melt and quench on the learned potential PET-MAD-S 1.6, 6 runs (97 to 100 atoms): 4,622 to 6,123 s each on 4 vCPUs (Intel Xeon).", "r²SCAN+rVV10 relaxation in VASP, 6 runs (97 to 100 atoms): 640 to 5,437 s each on 16 vCPUs (AMD EPYC, Intel Xeon).", "r²SCAN response to a field in VASP, 4 runs (97 to 100 atoms): 1,089 to 3,133 s each on 16 vCPUs (AMD EPYC, Intel Xeon).", "r²SCAN+rVV10 force constants in VASP, 4 runs (97 to 100 atoms): 1,459 to 1,873 s each on 16 vCPUs (Intel Xeon).", "r²SCAN+rVV10 elastic constants in VASP, 6 runs (97 to 100 atoms): 1,995 to 3,539 s each on 16 vCPUs (AMD EPYC).", "HSE06 levels in VASP, 4 runs (97 to 100 atoms): 216 to 340 s each on 16 vCPUs (Intel Xeon).", "r²SCAN optical spectrum in VASP, 4 runs (97 to 100 atoms): 1,115 to 1,347 s each on 16 vCPUs (Intel Xeon)."]}